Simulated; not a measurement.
{"formula": "Ti6Ir5Ge", "space_group": "C2/m", "property": "Bader charges", "method": {"name": "r²SCAN, with Bader's analysis of the density", "program": "our DFT code", "known_error": "In our tests on over 100 crystals, our DFT code's and VASP's mean charges of an element differed by 0.01 e in the median, and by about 0.3 e at most, in perchlorates, where our DFT code's match a calculation with all the electrons."}, "notes": ["Sites are numbered by element in the order of the structure's list, and are given only where an element's atoms differ by 0.05 e or more.", "A Bader charge is not an oxidation state: in a salt it's usually smaller, and in an alloy it also counts how the atoms share the space.", "Our own script averages the atoms' charges, and gives any maximum of the density on a bond between two like atoms of a non-metal or metalloid to those atoms.", "Electrons between the atoms, as in an electride, count as an atom's unless the density has a maximum there.", "The values leave out spin–orbit coupling.", "The remaining notes are on the crystal's structure and ground state.", "r²SCAN can give a metal moments that are too large, or that the real one lacks, and can choose the wrong order."], "values": {"mean_charges_e": {"Ti": 1.45, "Ir": -1.57, "Ge": -0.87}, "charges_of_unlike_sites_e": {"Ti1": 1.34, "Ti2": 1.51, "Ir1": -1.67, "Ir2": -1.47, "Ir3": -1.61}, "mean_basin_volumes_Å3": {"Ti": 9.3, "Ir": 21.2, "Ge": 17.8}}, "structure": {"cell": {"a": 13.607, "b": 5.862, "c": 4.543, "beta": 98.12}, "sites": [["Ti", "4g", 0, 0.2509, 0], ["Ti", "8j", 0.1629, 0.2483, 0.7055], ["Ir", "2c", 0, 0, 0.5], ["Ir", "4i", 0.1733, 0, 0.2091], ["Ir", "4i", 0.3246, 0, 0.7778], ["Ge", "2d", 0, 0.5, 0.5]], "relaxed_in": "r²SCAN", "starting_structure": "a calculated one from the Alexandria database"}, "ground_state": {"method": "r²SCAN", "program": "our DFT code", "energy_above_hull_meV_per_atom": 50, "magnetic_order": "antiferromagnetic"}, "run_times": {"this_property": ["Our DFT code, r²SCAN single point with Bader charges (24 atoms, 288 k-points, spin-polarised): 2.7 min on 16 vCPUs (AMD EPYC)."]}}